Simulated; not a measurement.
{"formula": "Sr6Ge2ON", "space_group": "Fm-3m", "property": "optical response and colour of a metal", "method": {"name": "r²SCAN+rVV10", "program": "dft", "known_error": "In our tests on 21 metals, its reflectance near 633 nm missed the measured one by 4 percentage points in the median, but by 19 to 28 in copper, TiN and AuAl₂, and in an earlier test by 38 in VN."}, "notes": ["The spectrum is that of independent particles, without local fields or spin–orbit coupling. The free electrons' damping isn't calculated, but taken as 0.1 eV. The transitions between bands are smeared by 0.1 eV, and their lifetimes, which would smooth peaks and dips, are left out.", "A reflectance is a flat surface's at normal incidence, and the colour is that of its mirror reflection in daylight. They and ε are means over polarisations. The film is free-standing and has that mean ε, and the sunlight is AM1.5G. The sphere is far smaller than the wavelength, and a value for a range is a mean over photon energy.", "The lowest plasmon is taken as the first energy at which ε₁ rises through zero with an ε₂ under 2, or under 5 if that zero is sharp. The strongest peak of energy loss can lie far higher."], "structure": {"cell": {"a": 10.14}, "sites": [["Sr", "24e", 0.2514, 0, 0], ["Ge", "8c", 0.25, 0.25, 0.25], ["O", "4a", 0, 0, 0], ["N", "4b", 0.5, 0.5, 0.5]], "relaxed_in": "r²SCAN+rVV10", "starting_structure": "a calculated one from the Alexandria database"}, "values": {"unscreened_plasma_energy_of_free_electrons_eV": 2.31, "lowest_plasmon_eV": 5.69, "interband_onset_eV": null, "reflectance_percent": {"450 nm": 32, "550 nm": 29, "633 nm": 24, "650 nm": 23}, "permittivity_at_633_nm": {"ε1": 8.3, "ε2": 1.4}, "interband_ε2": {"0.5 eV": 9.1, "0.75 eV": 4.4, "1 eV": 3.4, "1.25 eV": 1.8, "1.5 eV": 1.5, "2 eV": 1.6, "3 eV": 8.2, "5 eV": 5.0}, "colour_CIELAB": {"L*": 60, "a*": -4, "b*": -5, "C*": 6}, "sunlight_absorbed_by_an_opaque_piece_percent": 72, "daylight_through_a_10_nm_film_percent": 60, "absorption_of_a_small_sphere_in_water_um2_per_um3": {"400 to 700 nm": 6.9, "700 to 1350 nm": 8.2}, "mean_interband_ε2_from_800_to_2500_nm": 3.4}, "ground_state": {"method": "r²SCAN+rVV10", "program": "dft", "energy_above_hull_meV_per_atom": 6, "magnetic_order": "none"}, "notes_on_the_results": {"notes": ["The mean ε₁ first rises through zero at 1.06 eV, but with an ε₂ of 3.6 that is too damped to count as a plasmon. With such a loss a zero counts only if its width is under a fifth of its energy, and this one's width is 0.90 eV. The lowest zero that is sharp, or has little loss, is the plasmon at 5.69 eV.", "Up to 8 eV, the mean ε₂ of the transitions between bands has local peaks of 12 at 3.6 eV, 3.1 at 6.1 eV and 3.3 at 7.3 eV. It is already over 1 at 0.3 eV, the lowest energy that is looked at, so no onset is given. But it falls under 1 higher up. Counting only energies below 5 eV, it stays there longest from 1.61 eV, and that stretch ends at 1.90 eV. A clear window, in which it stays under 1 just above the plasmon, is looked for only where the plasmon lies under 5 eV.", "Between 0.5 and 5 eV, a small sphere of it in water absorbs with its most prominent peak at 0.87 eV, where its cross-section for each volume is 20 μm² per μm³ and ε is −2.6 + 4.4i. By 5 eV that cross-section has risen further, to 100. The sphere's plasmon needs ε₁ near −3.5 and a small ε₂."]}, "run_times": {"this_property": ["r²SCAN+rVV10 single point with independent-particle optics (10 atoms, 6×6×6 k-mesh, 152 bands, k·p interpolation between the k-points): 34 s on 4 vCPUs (AMD EPYC)."]}}